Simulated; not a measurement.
{"fragment": "cyclo[C(O)CCH2CHCHCCHCH]", "formula": "C8H6O", "face": "Rh(100)", "about": "Part of a network of reactions for the thermal atomic layer deposition of Rh on itself. The slab was cut from the crystal at rev-vdW-DF2's lattice (a = 3.811 Å), and is 7.6 Å thick, with its lowest 60% of atoms held. In rev-vdW-DF2 its surface energy is 14% above that of the lowest face that was tried, (111). In rev-vdW-DF2's tests of this slab with Cl, CO and an adatom, a finer k-mesh than the energies' moved an energy of adsorption by up to 0.01 eV (0.6%), a wider cell (where the site was the same) by 0.007 eV (0.4%), and more held layers by 0.02 eV (1.1%), where the percentages are of those energies' mean size.", "method": "Plane-wave PAW DFT. rev-vdW-DF2 made the structures and vibrations, from starts that learned potentials proposed, and r²SCAN+rVV10, optB88-vdW and RPBE are single points on those structures. optB88-vdW is close kin to rev-vdW-DF2, so their agreement shows little, and RPBE has no dispersion, so it binds large fragments too weakly. A star marks what is adsorbed. Each fragment is alone in its cell on a clean face, where a film that grows is crowded and rough. Energies are electronic, with no zero-point energy unless they say so. The slab is Rh80, with its lowest 48 atoms held, in a cell of 1.16 nm² by 25 Å, with a dipole correction. Its k-mesh is 2×2 shifted for structures and 3×3 for energies, which are extrapolated from a Gaussian smearing of 0.2 eV. Each energy had a search for lower electronic states. rev-vdW-DF2's also tested for a magnet, and the other methods have spin only where it found one. Free molecules and solids were relaxed in rev-vdW-DF2 too, in cells and meshes of their own, and each method has one cutoff for them and the slab. Atoms count as bonded within 1.22 times the sum of their covalent radii plus 0.1 Å, and hollows of different stacking aren't told apart. Wavenumbers are with the slab held still, so by the reduced mass the stretch of a bond to one of its atoms is too low, by up to about half where that atom is much the lighter.", "search": "The learned potential PET-MAD relaxed 112 starts, which were made by docking it at random sites. It then tried 96 changes to the lowest. Another learned potential relaxed 144 more starts. DFT relaxed 5 of the proposed structures.", "known_errors": ["Against 9 binding energies of H, O and small molecules on Ru, Rh and Ir, derived from measurements, the mean absolute error was 0.33 eV (29% of the mean size) in rev-vdW-DF2, 0.49 (43%) in r²SCAN+rVV10, 0.33 (29%) in optB88-vdW and 0.29 (25%) in RPBE. In rev-vdW-DF2, all of them were too strong. RPBE's error is mostly that of NH₃ and two alkanes, which it binds too weakly or not at all. In rev-vdW-DF2, 7 differences between them of over 0.2 eV (0.61 on average) were 25% off, and 100% had the right sign. So rev-vdW-DF2 missed our pass mark (0.2 eV and 25%, with differences under 50% off and 85% right in sign). Trends between faces are barely tested. No measured case had a halogen, a precursor or a large ligand, or was on Mo or a compound.", "A random 75 early fragments were searched again, about three times as hard and from another seed. In rev-vdW-DF2 that found a state over 0.1 eV lower (3% of a mean formation energy) in 6 of them, by at most 0.8 eV. The larger ones among them had had about 50 to 65 starts on PET-MAD, where later ones have 112."], "first_starts_that_became_something_else_on_PET-MAD": {"[O][C]1[CH][CH][C]2[CH][CH][CH2][C]12*": 9, "cyclo[C(O)CCH2CHCCCHCH]* + H*": 5, "[O][C]1[CH][CH]2[C][CH][CH][CH2][C]12*": 3, "[O][C]1[CH][CH][C][CH][CH]2[CH2][C]12*": 2, "others": 16}, "formation_energy_eV": {"reaction": "H2O(g) + 8 CH4(g) → cyclo[C(O)CCH2CHCHCCHCH]* + 14 H2(g)", "rev-vdW-DF2": 7.67, "r²SCAN+rVV10": 8.46, "optB88-vdW": 7.74, "RPBE": 11.04, "range": "3.37 eV, 39% of their mean size (0.79 eV without RPBE)", "signs": "agree"}, "in_rev-vdW-DF2": {"bonded": "O to 2 Rh; C to 1 Rh (×3); C to 2 Rh (×2)", "bonds_to_the_slab_Å": {"O1–Rh(s)": [2.12, 2.15], "C2–Rh(s)": [2.28], "C3–Rh(s)": [2.02, 2.08], "C7–Rh(s)": [2.12], "C9–Rh(s)": [2.21], "C11–Rh(s)": [2.03, 2.05]}, "own_bonds_Å": {"O1–C2": 1.35, "C2–C3": 1.46, "C3–C4": 1.53, "C4–C7": 1.53, "C7–C9": 1.45, "C9–C11": 1.48, "C11–C12": 1.47, "C2–C14": 1.48, "C12–C14": 1.35}, "bader_charge_e": -0.82, "bader_charges_e": {"O1": -1.0, "C2": 0.52, "C3": -0.2, "C4": 0.05, "C7": -0.07, "C9": -0.13, "C11": -0.18, "C12": -0.02, "C14": -0.02}, "work_function_eV": {"clean": 5.37, "with_it": 4.53}, "d_band_centre_of_the_bonded_atoms_when_clean_eV": -1.69, "largest_move_of_a_slab_atom_Å": 0.17, "wavenumbers_cm-1": "125 164 175 223 260 296 300 349 381 412 418 467 488 506 556 622 658 714 737 757 781 847 890 897 933 958 1017 1065 1097 1114 1147 1162 1224 1242 1270 1329 1333 1381 1528 2830 2868 2905 3020 3037 3075", "poses_and_their_eV_above_it_on_the_structures_mesh": [["O to 2 Rh; C to 1 Rh (×3); C to 2 Rh (×2)", 0.0], ["O to 2 Rh; C to 2 Rh (×3); C to 1 Rh (×4)", 0.11], ["O to 1 Rh; C to 2 Rh (×4); C to 1 Rh", 0.31], ["O to 1 Rh; C to 1 Rh (×5); C to 2 Rh (×2)", 0.34]], "structure_Å": "O1 0.00 0.00 1.63; C2 1.20 -0.53 1.95; C3 2.46 0.13 1.64; C4 3.68 0.02 2.56; H5 4.19 1.00 2.57; H6 3.34 -0.17 3.60; C7 4.72 -1.04 2.19; H8 5.68 -0.91 2.71; C9 4.36 -2.39 1.84; H10 5.03 -3.20 2.21; C11 2.93 -2.69 1.59; C12 2.03 -2.68 2.75; H13 2.12 -3.48 3.50; C14 1.15 -1.66 2.90; H15 0.42 -1.62 3.71; Rh(s) -0.34 -1.35 0.04; Rh(s) -0.28 1.46 0.07; Rh(s) 2.38 -1.32 0.16; Rh(s) 2.43 1.40 0.07; Rh(s) 5.11 -1.23 0.12; Rh(s) 2.43 -3.98 0.10"}, "run_times": ["a search for a fragment's poses with the learned potential PET-MAD (95 atoms): 1,346 s on 16 vCPUs (Intel Xeon).", "relaxations with a learned potential, and not DFT (95 atoms): 19 s on one shared H100.", "rev-vdW-DF2 relaxation of a slab, 6 runs (80 to 95 atoms): 67 to 267 s each on 16 vCPUs (AMD EPYC, Intel Xeon).", "rev-vdW-DF2 single point on a slab, with a search for lower electronic states, 3 runs (80 to 95 atoms): 36 to 987 s each on 16 vCPUs (AMD EPYC, Intel Xeon).", "r²SCAN+rVV10 single point on a slab, with a search for lower electronic states, 2 runs (80 to 95 atoms): 157 to 448 s each on 16 vCPUs (AMD EPYC, Intel Xeon).", "optB88-vdW single point on a slab, with a search for lower electronic states, 2 runs (80 to 95 atoms): 66 to 129 s each on 16 vCPUs (AMD EPYC, Intel Xeon).", "RPBE single point on a slab, with a search for lower electronic states, 2 runs (80 to 95 atoms): 97 to 153 s each on 16 vCPUs (Intel Xeon).", "rev-vdW-DF2 force constants of an adsorbate by finite differences in the DFT code, 3 runs (95 atoms): 591 to 993 s each on 16 vCPUs (AMD EPYC, Intel Xeon)."]}